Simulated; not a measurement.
{"formula": "Sb2Te", "space_group": "P-3m1", "property": "barrier to an atom's migration", "of": {"atom": "Sb", "mechanism": "vacancy", "path": "the easiest"}, "method": {"name": "r²SCAN+rVV10 in a supercell, on paths from nudged elastic bands in the learned potential PET-MAD", "program": "The DFT code, with UPET 0.3.1 and ASE 3.30 for the paths"}, "notes": ["The barrier is the least energy, above the lowest form of one isolated vacancy, at which the hops that were found join into an endless path. The energy to make the vacancy, its binding to other defects, and zero-point motion are left out.", "The supercell has 81 atoms and repeats every 12.9 Å, with the crystal's lattice held. The vacancy is neutral, since the crystal comes out as a metal. If the real one has a gap, its vacancy may be charged, and have another barrier.", "The potential's own values and the size corrections come from structures that the learned potential PET-MAD relaxed and DFT didn't. The potential was trained on r²SCAN.", "Each energy has its own size correction, for the strain between the defect and its periodic copies, which the potential finds in a cell of 243 atoms.", "An element's sites are numbered in the order in which the structure lists them.", "Fixed settings of the search for hops, unless a run says otherwise: BFGS relaxes the defect's forms to 0.015 eV/Å or for 150 steps, whichever comes first. A band starts with 5 to 9 images between its ends, and has springs of 1 eV/Å² and the improved tangent. FIRE moves it to 0.3 eV/Å or for 25 steps, and then, with its top image climbing and looser limits for the others, to 0.04 eV/Å or for 80 steps. A band that passes a resting place is split there. A top image that hasn't settled is then moved on its own, by BFGS. A hop is given up if its ends relax to other places, if over 0.12 eV/Å is left on its top image, or if an atom jumps over 2.2 Å between images. In a larger cell BFGS relaxes each form and saddle to 0.01 eV/Å or for 110 steps, with a saddle kept from moving along its band. Any band still running 120 minutes into the search is stopped, and so is any relaxation at 180 minutes.", "Fixed settings of DFT's correction of a hop: it takes up to 10 quasi-Newton steps, which start from the potential's force constants and move no atom over 0.2 Å. They end once the next is predicted to change the energy by under 0.02 eV, or 0.06 after the last that is allowed, and that change is added. A saddle whose first forces reach 0.15 eV/Å (rms) is also tested by a step off it, if any step is left.", "The values leave out spin–orbit coupling."], "caution": "Some of these results are doubtful; see the notes after them.", "structure": {"cell": {"a": 4.31, "c": 17.787}, "sites": [["Sb", "2c", 0, 0, 0.3489], ["Sb", "2d", "1/3", "2/3", 0.11], ["Sb", "2d", "1/3", "2/3", 0.4343], ["Te", "1a", 0, 0, 0], ["Te", "2d", "1/3", "2/3", 0.7948]], "relaxed_in": "r²SCAN+rVV10", "starting_structure": "a calculated one from the Materials Project"}, "values": {"barrier_eV": 1.6, "path_crosses_the_crystal": "in the ab plane", "hops_calculated_in_DFT": [{"between": "Sb2 and Sb2", "length_Å": 4.31, "direction": "along a", "saddle_above_the_lowest_form_eV": 1.6}], "neighbours_of_the_moving_atom": {"at_the_limiting_saddle": "4 Te at 2.76 to 3.04 Å and 2 Sb at 3.45 to 3.64 Å", "nearest_other_atom_there": "Sb at 4.53 Å", "nearest_Te_there_had_they_not_moved": "2.17 to 3.02 Å", "nearest_Te_when_it_is_on_its_lattice_site": "6 at 3.01 to 3.17 Å"}, "size_correction_in_the_barrier_eV": 0.01, "by_the_learned_potential_alone": {"barrier_eV": 1.51, "energies_along_the_limiting_hop_without_size_correction_eV": [0.0, 0.08, 0.5, 1.36, 1.49, 1.5, 1.47, 1.29, 0.59, 0.15, 0.0], "limiting_hop_bows_by_Å": 0.9}}, "ground_state": {"method": "r²SCAN+rVV10", "program": "dft", "energy_above_hull_meV_per_atom": 6, "magnetic_order": "none"}, "notes_on_the_results": {"notes": ["As the potential relaxes it, without DFT, the vacancy is lowest at Sb2. It is 1.26 eV higher at Sb1 and 1.62 eV higher at Sb3.", "For the vacancy, DFT's energy is that of a structure which the potential relaxed and DFT didn't, since DFT's forces on it were already small.", "On the potential's vacancy and saddle, r²SCAN+rVV10 found forces of 0.05 eV/Å (rms). Relaxing the saddle in r²SCAN+rVV10 moved atoms by up to 0.11 Å. That took 1 step for the saddle.", "No barrier is given for all three directions, since DFT moves the saddle's atoms so far from the learned potential's places that it may be another one.", "To the potential this lattice is squeezed, with a mean pressure of 0.7 GPa, which can shift its own values.", "In the supercell the potential has 1.50 eV for the saddle that limits its own easiest path, and on the same structures, with no atom moved, a second potential, PET-OMat, has 1.39 eV.", "The search follows a limited number of forms and hops, and can miss a lower path. Of 12 candidate hops, 6 were followed to a saddle, and 1 of those proved to be several hops in a row.", "The remaining notes are on the crystal's structure and ground state.", "The ground state's bands, in r²SCAN+rVV10, touch or overlap only slightly, and that functional can close a real gap."]}, "run_times": {"this_property": ["The learned potential PET-MAD, relaxations and nudged elastic bands for a vacancy's hops (80 atoms, at least 6 paths, minima and saddles relaxed again with 242 atoms): 18 min on 16 vCPUs (Intel Xeon).", "The learned potential PET-MAD, finite-difference Hessian to precondition DFT's steps, 2 runs (80 atoms): 77 to 79 s each on 4 vCPUs (AMD EPYC).", "r²SCAN+rVV10 single point, 3 runs (80 atoms, 36 k-points): 2.3 to 3.8 min each on 16 vCPUs (AMD EPYC), summing to 9.6 min.", "Together these used 7.5 vCPU-hours."]}}